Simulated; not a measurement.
{"formula": "C8H12N2NiO4S2", "space_group": "P2_1", "property": "relaxed structure and formation energy", "method": {"name": "r²SCAN+rVV10", "program": "dft", "known_error": "On molecular and organic crystals with hydrogen in our tests, none with a Hubbard U, it put 14 formation energies 0.1 eV per atom below their measured enthalpies, and made volumes 5% too small, on average. Its competing phases and elements may have used one too. Put on one zero, their energies agreed within 0.13 meV per atom in nine of ten, but about one magnetic run in fifty ended in another state."}, "notes": ["The hull is built from a list of measured and predicted phases of these elements, in the same method. Most of those were relaxed by a learned potential and then loosely by DFT, which in a few left the potential's cell as it was.", "In our tests the cohesive energies of 22 transition metals missed by 0.4 eV per atom on average, and a compound carries its elements' errors in proportion.", "The formation energy leaves out zero-point energy, which matters with so much hydrogen, and in our tests those of compounds rich in N–H bonds lay 0.06 to 0.19 eV per atom below their measured enthalpies.", "An organic compound can lie far above the hull and still keep, since its bonds change only over high barriers.", "The groups are judged by their atoms' distances, and leave out bonds to metals.", "A label such as N1 counts that element's sites, in the structure's order.", "The formation energy is relative to N₂ molecules, H₂ molecules, ferromagnetic fcc Ni, graphite, O₂ molecules and orthorhombic S₈.", "Our list of phases has no other structure of this formula, so none was compared.", "Without a U, the gap in r²SCAN+rVV10 of a compound with moments on an open d shell can be several times too narrow.", "r²SCAN+rVV10 can choose the wrong magnetic order, or give one to a crystal that really has none."], "caution": "Some of these results are doubtful; see the notes after them.", "values": {"formation_energy_eV_per_atom": -0.377, "energy_above_hull_meV_per_atom": 196, "cohesive_energy_eV_per_atom": 4.58, "band_gap_eV": 2.97, "gap_is_direct": false, "least_direct_gap_eV": 3.39, "density_g_per_cm3": 1.89, "volume_Å3_per_atom": 9.8, "magnetic_order": "ferromagnetic", "kind_of_order_is_decided_in_this_method": false, "net_moment_μB_per_formula_unit": 2.0, "covalent_groups_of_non_metals_per_formula_unit": {"C4H6NO2S": 2}, "dimensions_of_bonding": 2, "is_polar": true, "nearest_neighbours_Å": {"N–H": 1.02, "H–C": 1.09, "C–O": 1.25, "C–S": 1.81, "Ni–O": 2.04}, "neighbours": {"N1 and N2": "1 H at 1.02 Å, 2 C at 1.45 to 1.48 Å (C–N–C 108 to 111°) and 1 Ni at 2.04 to 2.07 Å", "H1, H3, H5, H6, H7, H8, H9, H10, H11 and H12": "1 C at 1.09 Å", "H2": "1 N at 1.02 Å, facing 1 O at 2.06 Å (N–H···O 138°)", "H4": "1 N at 1.02 Å, facing 1 S at 2.70 Å (N–H···S 144°)", "Ni": "4 O at 2.04 to 2.10 Å and 2 N at 2.04 and 2.07 Å [NiO₄N₂ octahedron, angles 79 to 100°]", "C1 and C7": "2 H at 1.09 Å (108 to 110° apart), 1 C at 1.53 to 1.54 Å and 1 S at 1.81 to 1.82 Å (C–C–S 105 to 107°)", "C2 and C6": "2 O at 1.25 to 1.26 Å (127° apart) and 1 C at 1.53 to 1.54 Å", "C3 and C8": "1 H at 1.09 Å, 1 N at 1.47 to 1.48 Å and 2 C at 1.53 to 1.54 Å", "C4 and C5": "2 H at 1.09 Å (110° apart), 1 N at 1.45 to 1.46 Å and 1 S at 1.82 to 1.84 Å (N–C–S 106 to 107°)", "O1, O2, O3 and O4": "1 C at 1.25 to 1.26 Å and 1 Ni at 2.04 to 2.10 Å (C–O–Ni 112 to 150°)", "S1 and S2": "2 C at 1.81 to 1.84 Å (87 to 92° apart)"}, "lowest_mixture_of_other_formulas": [{"formula": "(NH4)2CO3·H2O", "space_group": "Pnma", "share_of_atoms": 0.391, "formation_energy_eV_per_atom": -0.855, "structure_is_from": "OQMD"}, {"formula": "C", "share_of_atoms": 0.253}, {"formula": "H2O", "space_group": "R-3", "share_of_atoms": 0.138, "formation_energy_eV_per_atom": -1.067, "structure_is_from": "the Materials Project"}, {"formula": "(NH4)2S", "space_group": "Fm-3m", "share_of_atoms": 0.126, "formation_energy_eV_per_atom": -0.377, "structure_is_from": "OQMD"}, {"formula": "NiS2", "space_group": "Pa-3", "share_of_atoms": 0.052, "formation_energy_eV_per_atom": -0.46, "structure_is_from": "the Materials Project"}, {"formula": "Ni3S4", "space_group": "Fd-3m", "share_of_atoms": 0.04, "formation_energy_eV_per_atom": -0.506, "structure_is_from": "the Materials Project"}], "energy_above_that_mixture_meV_per_atom": 196}, "structure": {"cell": {"a": 5.864, "b": 9.956, "c": 9.74, "beta": 88.83}, "sites": [["N", "2a", 0.0302, 0, 0.1229], ["N", "2a", 0.2623, 0.0797, 0.7302], ["H", "2a", 0.1428, 0.2228, 0.3114], ["H", "2a", 0.0778, 0.4213, 0.8925], ["H", "2a", 0.1344, 0.27, 0.6752], ["H", "2a", 0.1553, 0.0394, 0.6603], ["H", "2a", 0.1311, 0.6981, 0.6133], ["H", "2a", 0.2053, 0.5725, 0.3912], ["H", "2a", 0.237, 0.8489, 0.2062], ["H", "2a", 0.2761, 0.5942, 0.8146], ["H", "2a", 0.362, 0.2702, 0.7938], ["H", "2a", 0.3637, 0.0119, 0.1972], ["H", "2a", 0.4185, 0.5072, 0.5005], ["H", "2a", 0.4576, 0.906, 0.7061], ["Ni", "2a", 0.1434, 0.038, 0.9271], ["C", "2a", 0.0012, 0.6532, 0.6802], ["C", "2a", 0.0703, 0.7404, 0.9161], ["C", "2a", 0.0948, 0.6182, 0.8223], ["C", "2a", 0.2062, 0.9562, 0.2172], ["C", "2a", 0.2936, 0.2219, 0.7028], ["C", "2a", 0.3863, 0.5322, 0.1481], ["C", "2a", 0.3874, 0.5688, 0.4103], ["C", "2a", 0.4856, 0.014, 0.7165], ["O", "2a", 0.064, 0.2339, 0.981], ["O", "2a", 0.1861, 0.8401, 0.8787], ["O", "2a", 0.1743, 0.5209, 0.1575], ["O", "2a", 0.4951, 0.0524, 0.9594], ["S", "2a", 0.0985, 0.9958, 0.3896], ["S", "2a", 0.4989, 0.7367, 0.4412]], "relaxed_in": "r²SCAN+rVV10", "before_relaxation": {"source": "a measured one from the Crystallography Open Database", "space_group": "P2_1", "cell": {"a": 5.897, "b": 10.146, "c": 10.077, "beta": 90.17}, "sites": [["N", "2a", 0.0254, 0, 0.1166], ["N", "2a", 0.2483, 0.0713, 0.7295], ["H", "2a", 0.0473, 0.2176, 0.3158], ["H", "2a", 0.0725, 0.4307, 0.8859], ["H", "2a", 0.1424, 0.2497, 0.6645], ["H", "2a", 0.1523, 0.0348, 0.669], ["H", "2a", 0.1923, 0.662, 0.6437], ["H", "2a", 0.2407, 0.5583, 0.3897], ["H", "2a", 0.2423, 0.874, 0.2019], ["H", "2a", 0.267, 0.5918, 0.8429], ["H", "2a", 0.3257, 0.2597, 0.7774], ["H", "2a", 0.3335, 0.0199, 0.1976], ["H", "2a", 0.4399, 0.5079, 0.4807], ["H", "2a", 0.4487, 0.9128, 0.7075], ["Ni", "2a", 0.128, 0.0327, 0.9234], ["C", "2a", 0.054, 0.6425, 0.6917], ["C", "2a", 0.0666, 0.7325, 0.9186], ["C", "2a", 0.1058, 0.6144, 0.8364], ["C", "2a", 0.1999, 0.9659, 0.2113], ["C", "2a", 0.282, 0.212, 0.698], ["C", "2a", 0.4038, 0.5288, 0.1482], ["C", "2a", 0.4035, 0.5608, 0.4034], ["C", "2a", 0.4722, 0.0077, 0.7195], ["O", "2a", 0.0566, 0.2261, 0.978], ["O", "2a", 0.1634, 0.8376, 0.8771], ["O", "2a", 0.1931, 0.5146, 0.1569], ["O", "2a", 0.4786, 0.0468, 0.9549], ["S", "2a", 0.08, 0.996, 0.3755], ["S", "2a", 0.4966, 0.726, 0.4262]]}}, "measured": ["Measured at an unlisted temperature: a = 5.897 Å, b = 10.146 Å, c = 10.077 Å and β = 90.17° (Dong et al., Crystal Growth & Design, 2011; COD 4500101). The relaxed volume is 5.7% smaller. In the measured cell, the relaxed fractional coordinates put the farthest atom 0.57 Å from its measured place. One C atom's nearest C in the measured crystal lies at 1.48 Å, and in the relaxed one those two lie 1.53 Å apart. Either the calculation or the measurement may be at fault, since published coordinates are often much less sure than the cell."], "notes_on_the_results": {"notes": ["DFT reaches this structure both by itself and after a learned potential has taken the relaxation's first steps. No distortion of lower symmetry was looked for, except any that an order of spins or orbitals brings, so the crystal may be unstable against one.", "The lowest orders that were compared lie within 1 meV per magnetic atom of each other, so in this method the crystal would order only below about 10 K, if at all, unless other pairs of spins couple more strongly.", "Its volume ends 6% smaller than in the measured structure from which it began. The calculation leaves out thermal and zero-point expansion.", "The strongest bonds, judged by their lengths, form layers, and the shortest contact between those is H–H at 2.53 Å. Between atoms other than H it is C–S at 3.50 Å.", "The magnetic order is undecided, since the lowest states are too close to rank with confidence.", "The gap depends on the order: in r²SCAN+rVV10 and on the same k-points, another state, with opposed spins and no net moment, has a gap that is 0.07 eV wider.", "The band gap runs from the top of the valence bands at the zone-boundary point k = (0, 0, 0.5) in the majority spin to the bottom of the conduction bands at Γ in the other. The least direct gap within one spin lies at Γ. Here k is in the reciprocal axes of the conventional cell."]}, "run_times": {"relaxation_and_ground_state": ["The learned potential PET-OMat, first guess at the structure, which DFT may not use (58 atoms): 17 s on 4 vCPUs (Intel Xeon).", "r²SCAN+rVV10 single point, 21 runs: from 12 s (58 atoms, 12 k-points, light settings) to 51 s (58 atoms, 16 k-points, spin-polarised) on 16 vCPUs, summing to 7.2 min.", "r²SCAN+rVV10 relaxation, 4 runs (58 atoms, spin-polarised): from 47 s (12 k-points, 10 steps) to 85 s (16 k-points, 14 steps) on 16 vCPUs (AMD EPYC), summing to 4.7 min.", "r²SCAN+rVV10 single point with band energies, 2 runs (58 atoms, 72 k-points, spin-polarised): 88 s (bands at 25 k-points) and 99 s (bands at 69 k-points) on 16 vCPUs (AMD EPYC).", "Together these used 4.0 vCPU-hours."]}}